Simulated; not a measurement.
{"formula": "Sr2Cu(HSeO3)2(SeO3)2", "space_group": "P-1", "property": "vacancy", "of": {"defect": "Sr vacancy", "charge": 0}, "method": {"name": "r²SCAN supercell, relaxed in a fixed cell", "program": "dft", "known_error": "In 25 pure metals the vacancy's energy was 0.3 eV from the measured one on average and up to 1.1 eV off, and five vacancies other than O's in compounds with a gap were 0.2 to 1.1 eV too low; no alloy or metallic compound was checked, and of magnetic compounds only two oxides, whose O vacancies were 0.3 and 0.9 eV too high."}, "notes": ["Only the neutral defect was calculated, though in a crystal with a gap a charged one may cost less.", "The remaining notes are on the crystal's structure and ground state.", "r²SCAN can choose the wrong magnetic order, or give one to a crystal that really has none."], "caution": "Some of these results are doubtful; see the notes after them.", "structure": {"cell": {"a": 5.269, "b": 6.997, "c": 9.157, "alpha": 66.76, "beta": 75.6, "gamma": 80.44}, "sites": [["Sr", "2i", 0.1692, 0.1913, 0.5586], ["Cu", "1a", 0, 0, 0], ["H", "2i", 0.3691, 0.5966, 0.2423], ["Se", "2i", 0.1959, 0.5458, 0.778], ["Se", "2i", 0.3997, 0.0352, 0.185], ["O", "2i", 0.1277, 0.5301, 0.6147], ["O", "2i", 0.1323, 0.7952, 0.7549], ["O", "2i", 0.2034, 0.8689, 0.1708], ["O", "2i", 0.3058, 0.1117, 0.8374], ["O", "2i", 0.3361, 0.9625, 0.3877], ["O", "2i", 0.4459, 0.4514, 0.2787]], "relaxed_in": "r²SCAN", "starting_structure": "a calculated one from the Materials Project"}, "values": {"formation_energy_with_its_atom_put_in_its_element_eV": null, "element_as": null, "change_of_net_moment_muB": null}, "ground_state": {"method": "r²SCAN", "program": "dft", "energy_above_hull_meV_per_atom": 0, "magnetic_order": "antiferromagnetic"}, "notes_on_the_results": {"notes": ["Those differ slightly, which adds to the error of any difference between the runs, and can by itself fail a check.", "Its energy isn't settled. It changes the moments of atoms over 5.2 Å away by up to 0.8 μB, so the supercell has left the crystal's magnetic state. In a supercell of 126 atoms that repeats every 12.1 Å, the calculation gave 10.28 eV for the vacancy, against fcc Sr (space group Fm-3m, ferromagnetic in r²SCAN, unlike the real metal; the moments lower that metal by about 8 meV per Sr atom). A lone vacancy's energy in this crystal may be very different, so nothing here counts as a value. A learned potential (PET-OMat) gave DFT its first guess. Four further starting structures for DFT had a new bond between two of the vacancy's anions. Those gave no clearly lower form.", "The remaining notes are on the crystal's structure and ground state.", "Learned potentials relaxed some other structures of this formula and put them higher, and DFT didn't calculate them, so one may still be lower.", "Without a U, the gap in r²SCAN of a compound with moments on an open d shell can be several times too narrow."]}, "run_times": {"this_property": ["The learned potential PET-OMat, relaxations of a supercell with a vacancy (125 atoms, 1 defect position): 13 min on 16 vCPUs (AMD EPYC).", "r²SCAN relaxation in a fixed cell, 7 runs (4 k-points, spin-polarised): from 2.1 min (126 atoms, 7 steps) to 7.5 min (125 atoms, 19 steps) on 16 vCPUs (Intel Xeon), summing to 38 min.", "r²SCAN single point, 4 runs (spin-polarised): from 15 s (42 atoms, 12 k-points) to 5.6 min (125 atoms, 12 k-points) on 16 vCPUs (Intel Xeon), summing to 12 min.", "r²SCAN single point (125 atoms, 4 k-points, spin-polarised): 12 min on 16 vCPUs (Intel Xeon).", "r²SCAN relaxation in a fixed cell, with its SCF unconverged (125 atoms, 4 k-points, spin-polarised, 5 steps): 72 min on 16 vCPUs (Intel Xeon).", "r²SCAN relaxation in a fixed cell (125 atoms, 4 k-points, spin-polarised, 13 steps): 2.9 h on 32 vCPUs (Intel Xeon).", "Together these used 131 vCPU-hours.", "Its runs, timed or not, include those on the perfect crystal, but not any shared ones behind its element's energy."]}}